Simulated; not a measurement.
{"formula": "Na3Tm2InSe6", "space_group": "C2/m", "property": "point defect", "of": {"defect": "Sn on In's site"}, "method": {"name": "r²SCAN+rVV10 supercell at one k-point, searched from several starting structures in PBEsol, corrected for its size, and set against HSE06's band edges", "program": "VASP 6.6.1, with our DFT code for the band edges and the permittivity, and pydefect 0.10.1 for the correction"}, "notes": ["Charges from +1 to −1 were calculated, in a supercell of 48 atoms whose images lie 10.8 Å apart. There, at one mean-value k-point, away from Γ, VASP relaxed eleven defect structures with PBEsol, and then, with r²SCAN+rVV10, the best at each charge that the defect held. A relaxation stops, often at its first step in the second functional, once it is predicted to gain under 4 meV more in the first or 8 meV in the second, and that gain is counted. One that runs out of steps may have up to 50 meV left. The size correction (after Kumagai and Oba) uses a static permittivity of 9.2 to 16.6 by axis.", "The remaining notes are on the crystal's structure and ground state.", "Tm is calculated as trivalent, with its 4f electrons held in the core, so their moment and levels are left out. Its PAW file is pslibrary's, regenerated with an added f projector that was set by agreement with VASP.", "Tm's empty 4f level may really lie below the conduction band, and narrow the gap.", "The gap in r²SCAN+rVV10 is typically 20 to 30% too narrow, by our tests."], "caution": "Some of these results are doubtful; see the notes after them.", "structure": {"cell": {"a": 6.973, "b": 12.076, "c": 7.272, "beta": 108.61}, "sites": [["Na", "2a", 0, 0, 0], ["Na", "4g", 0, 0.3342, 0], ["Tm", "4h", 0, 0.1667, 0.5], ["In", "2d", 0, 0.5, 0.5], ["Se", "4i", 0.247, 0, 0.7281], ["Se", "8j", 0.2409, 0.3353, 0.7289]], "relaxed_in": "r²SCAN+rVV10", "starting_structure": "a calculated one from the Alexandria database"}, "values": {"host_band_gap_eV": 2.21, "stable_charges": [1, 0, -1], "transition_levels": [{"charges": "+1/0", "above_valence_band_eV": 1.13, "below_conduction_band_eV": 1.07}, {"charges": "0/-1", "above_valence_band_eV": 1.27, "below_conduction_band_eV": 0.94}], "formation_energy_with_fermi_level_at_valence_band_top_eV": {"+1": -1.0, "0": 0.14, "-1": 1.4}, "formation_energy_with_fermi_level_in_mid_gap_eV": 0.11, "growth_for_these_energies": {"favours_the_defect": "most", "chemical_potentials_from_elements_at_0_K_eV": {"Sn": -0.58, "In": -1.31}, "in_equilibrium_with": ["the phases into which the crystal would decompose, in its place", "solid NaInSe₂ from the Materials Project", "solid SnSe from the Materials Project", "solid Na₂SnSe₃ (structure by analogy)"]}, "unpaired_electrons": {"+1": 0, "0": 1, "-1": 0}, "capture_of_a_carrier": {"charge_before": 0, "captures": "hole", "zero_phonon_line_eV": 1.13, "relaxation_energy_eV": 0.39, "mean_phonon_energy_meV": 20, "huang_rhys_factor": 19.9, "classical_barrier_to_nonradiative_capture_eV": 0.36, "emission_peak_if_radiative_eV": 0.75, "emission_width_at_300_K_eV": 0.34}}, "ground_state": {"method": "r²SCAN+rVV10", "program": "our DFT code", "energy_above_hull_meV_per_atom": 19, "magnetic_order_without_4f_moments": "none"}, "notes_on_the_results": {"notes": ["Aligned by the mean electrostatic potential, HSE06's valence-band top lies 0.27 eV below r²SCAN+rVV10's, and its conduction-band bottom 0.18 eV above r²SCAN+rVV10's, whose gap is 1.76 eV with the supercell's settings. The 4f electrons of Tm are held in the core, so any band edge, level or trapping that they would bring is left out. Unless it is said below, a deep level stays put while those edges move, so its depth changes by that edge's shift.", "At a charge of +1, it has 6 Se at 2.73 Å, where In had 6 Se at 2.78 Å. At a charge of 0, with one unpaired electron and 33% of the atoms' spin on one Sn, it has 6 Se at 2.82 Å, where In had 6 Se at 2.78 Å. At a charge of −1, it has 6 Se at 2.93 Å, where In had 6 Se at 2.78 Å.", "The competing phases have Tm only as trivalent, so a real phase with another valence could raise the defect's least cost. These energies put the crystal 19 meV per atom above its competing phases of other formulas, which is within the functional's error, so it is taken as level with them, which narrows the chemical potentials' range or fixes them.", "At a charge of 0 the defect can capture a hole from the valence-band top, which frees 1.13 eV. The atoms then move, by 2.2 amu^½ Å in mass-weighted distance, and give 0.39 eV to phonons, so the emission peaks at 0.75 eV. Of that relaxation, 0.16 eV is the correction for the cell's size, mostly for the ions' polarisation beyond it. The motion and its forces are only those within the cell. By the forces that set off that motion, the phonons' mean energy is 20 meV, and so the Huang–Rhys factor is 20. That makes the band 0.20 eV wide at half its height in the cold, and 0.34 eV at 300 K. The two states' parabolas cross 0.36 eV up, which is the classical barrier to capture without light. Any error in HSE06's gap passes into these energies. Stiff modes rule the phonons' mean energy, so the Huang–Rhys factor is a lower bound. In our tests in GaN, this method's emission peaks were 0.15 to 0.9 eV too low.", "With the Fermi level less than 1.00 eV above the valence-band top, or less than 0.80 eV below the conduction-band bottom, its energy is below zero, so it would form until it had pushed the Fermi level back.", "The charge 0 is stable by only 0.07 eV, which is within this method's error, so it may not be stable at all. Only the nearest neighbours are listed, so longer bonds may be left out."], "on_the_method": {"known_error": "Twenty donors' levels were 0.15 eV from measured ones on average, but the seven deeper than 0.1 eV were 0.4 off and the worst 1.4; formation energies were 0.5 eV off for Schottky and Frenkel pairs, nearly all in halides, and a like calculation of neutral oxygen vacancies was 0.8 eV off."}}, "run_times": {"this_property": ["Our DFT code, r²SCAN single point, 2 runs (12 atoms): 21 s (32 k-points) and 47 s (135 k-points) on 4 vCPUs (Intel Xeon).", "Our DFT code, r²SCAN single point with band energies (12 atoms, 32 k-points, bands at 84 k-points): 12 s on 16 vCPUs (AMD EPYC).", "Our DFT code, r²SCAN single point with band energies, 3 runs (12 atoms): from 13 s (32 k-points, bands at 11 k-points) to 25 s (84 k-points, bands at 4 k-points) on 4 vCPUs (Intel Xeon), summing to 57 s.", "Our DFT code, HSE06 single point with band energies (12 atoms, 36 k-points, bands at 2 k-points): 97 s on 16 vCPUs (AMD EPYC).", "Our DFT code, r²SCAN DFPT Γ-point phonons, permittivity and Born charges with their ground state (12 atoms, 60 k-points, 320-point k-mesh for the field's response in a reduced basis): 15 min on 16 vCPUs (Intel Xeon).", "pydefect, finite-size charge corrections, 12 runs: 1 to 2 s each on 4 vCPUs (AMD EPYC), summing to 23 s.", "Its runs, timed or not, include those on the perfect crystal, and any on an element, but not those behind its hull of competing phases."]}}